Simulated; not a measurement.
{"series": "On bare bixbyite Y₂O₃(111), one Y atom takes one SCH₃ after another", "what_changes": "their number", "about": "These values are gathered from the members' own records, and the series may have further members that aren't given here. A pair of members is compared in the methods that have both. The methods disagree on it if two put it in opposite orders, each by more than any stated margin, and it's otherwise too close to tell if one is within that margin. Signs are counted likewise. A percentage is null where the mean size is within the margin. Agreement between methods doesn't show that they're right.", "quantities": [{"quantity": "the energy to take up the last ligand from its acid, in eV", "methods_and_checks": ["A model of a step in thermal atomic layer etching. Materials and reagents are varied systematically, so this pair needn't be a known or workable etch. Each value is the energy of its equation's right side less the left, so a large positive one is a very unfavourable step. What isn't in square brackets is a gas. Each gas is the one written molecule, though some would condense or form dimers, as those of Al and Ga do strongly. Plane-wave PAW DFT, with no zero-point terms. Learned potentials proposed the structures, r²SCAN+rVV10 converged them, and any other method is a single point on those. RPBE has no dispersion term, so can put a state that dispersion binds, as it does a large adsorbed molecule, far too high. This sort missed our check against whether acetylacetone etches oxide powders continuously, a little or not at all, which tests only an order. Over 9 cases, the energy of an atom's whole removal from one flat face in r²SCAN+rVV10 put 7 of 20 like pairs (35%) in the measured order, where the mark was 75% and chance gives 50%. So these energies alone don't tell which oxides an acid etches. No other acid was tested. Split afterwards, 4 of 6 pairs of one valence were right, but only 3 of the other 14. The likely reason is that these energies lack the entropy of the gas that is used up, and so favour a metal that takes more ligands. With two or more ligands on the atom, one search alone can miss a far lower form. "], "members": [{"member": "1", "note": "[surface] + CH₃SH → [Y with 1 SCH₃, 1 H]. With 1 SCH₃, 1 of the surface's own O has changed site. That state's energy includes this, on which the methods can differ much. By a learned potential, the surface with 1 SCH₃ on its Y atom and 1 H on its O atoms is metastable by about 0.6 eV.", "r²SCAN+rVV10": -2.04, "HSE06-D3(BJ)": -2.16, "rev-vdW-DF2": -1.81, "RPBE": -1.23, "ωB97M-V": -2.1}, {"member": "2", "note": "[Y with 1 SCH₃, 1 H] + CH₃SH → [Y with 2 SCH₃, 2 H]. With 1 SCH₃, 1 of the surface's own O has changed site. That state's energy includes this, on which the methods can differ much. With 2 SCH₃, 2 of the surface's own O have changed site. That state's energy includes this, on which the methods can differ much. By a learned potential, the surface with 2 SCH₃ on its Y atom and 2 H on its O atoms is metastable by about 1.1 eV.", "r²SCAN+rVV10": -1.51, "HSE06-D3(BJ)": -1.65, "rev-vdW-DF2": -1.29, "RPBE": -0.65, "ωB97M-V": -1.5}, {"member": "3", "note": "[Y with 2 SCH₃, 2 H] + CH₃SH → [Y with 3 SCH₃, 3 H]. With 2 SCH₃, 2 of the surface's own O have changed site. That state's energy includes this, on which the methods can differ much. With 3 SCH₃, 3 of the surface's own O have changed site. That state's energy includes this, on which the methods can differ much. By a learned potential, the surface with 2 SCH₃ on its Y atom and 2 H on its O atoms is metastable by about 1.1 eV.", "r²SCAN+rVV10": -1.88, "HSE06-D3(BJ)": -2.04, "rev-vdW-DF2": -1.56, "RPBE": -0.58, "ωB97M-V": -1.94}], "agreement": {"margin": 0.03, "all methods but RPBE": {"on_each_member's_sign": {"agree": 3, "disagree": 0}, "on_each_pair's_order": {"agree": 3, "disagree": 0}}, "all methods": {"on_each_member's_sign": {"agree": 3, "disagree": 0}, "on_each_pair's_order": {"agree": 2, "disagree": 1}}, "HSE06-D3(BJ) against r²SCAN+rVV10": {"on_each_member's_sign": {"agree": 3, "disagree": 0}, "on_each_pair's_order": {"agree": 3, "disagree": 0}, "mean_difference": -0.14, "mean_absolute_difference_as_percent_of_the_mean_size": 7.7, "mean_absolute_difference_in_changes_between_members_as_percent_of_their_mean_size": 7.5}, "rev-vdW-DF2 against r²SCAN+rVV10": {"on_each_member's_sign": {"agree": 3, "disagree": 0}, "on_each_pair's_order": {"agree": 3, "disagree": 0}, "mean_difference": 0.257, "mean_absolute_difference_as_percent_of_the_mean_size": 14.2, "mean_absolute_difference_in_changes_between_members_as_percent_of_their_mean_size": 18.9}, "ωB97M-V against r²SCAN+rVV10": {"on_each_member's_sign": {"agree": 3, "disagree": 0}, "on_each_pair's_order": {"agree": 3, "disagree": 0}, "mean_difference": -0.0367, "mean_absolute_difference_as_percent_of_the_mean_size": 2.4, "mean_absolute_difference_in_changes_between_members_as_percent_of_their_mean_size": 13.2}, "RPBE against r²SCAN+rVV10": {"on_each_member's_sign": {"agree": 3, "disagree": 0}, "on_each_pair's_order": {"agree": 2, "disagree": 1}, "mean_difference": 0.99, "mean_absolute_difference_as_percent_of_the_mean_size": 54.7, "mean_absolute_difference_in_changes_between_members_as_percent_of_their_mean_size": 92.5}}}]}